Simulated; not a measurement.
{"formula": "Hf2ON2", "space_group": "I4/mmm", "property": "point defect", "of": {"defect": "N vacancy"}, "method": {"name": "HSE06 supercell at one k-point, with the atoms held where r²SCAN left them after a search in PBEsol, and corrected for its size", "program": "VASP 6.6.1, with our DFT code for the band gap and the permittivities, and pydefect 0.10.1 for the correction", "known_error": "Seven anion vacancies' levels were 0.5 eV from measured ones on average."}, "notes": ["Charges from +3 to +1 were calculated, in a supercell of 60 atoms whose images lie 10.9 Å apart. There, at one mean-value k-point, away from Γ, VASP relaxed five defect structures with PBEsol, and then, with r²SCAN, the best at each charge that the defect held. A relaxation stops, often at its first step in the second functional, once it is predicted to gain under 4 meV more in the first or 8 meV in the second, and that gain is counted. One that runs out of steps may have up to 50 meV left. The size correction (after Kumagai and Oba) uses a static permittivity of 6.4 to 15.0 by axis.", "VASP then ran HSE06 on three of the defect's structures and on the perfect cell, with the atoms held. Those are the states that were stable in r²SCAN or might become so, and the hybrid hasn't tested any other charge. The valence-band top is the perfect cell's highest level, moved by r²SCAN's step from its k-point to the true top, and the gap of 3.0 eV is HSE06's by our DFT code. These values leave out spin–orbit coupling, which hardly changes the ground state's gap.", "The remaining notes are on the crystal's structure and ground state.", "The gap in r²SCAN is typically 20 to 30% too narrow, by our tests."], "caution": "Some of these results are doubtful; see the notes after them.", "structure": {"cell": {"a": 3.991, "c": 10.852}, "sites": [["Hf", "4e", 0, 0, 0.179], ["O", "2a", 0, 0, 0], ["N", "4d", 0, 0.5, 0.25]], "relaxed_in": "r²SCAN", "starting_structure": "a calculated one from the Open Quantum Materials Database"}, "values": {"host_band_gap_eV": 3.02, "stable_charges": [3, 2, 1, 0], "further_charges_may_be_stable": true, "transition_levels": [{"charges": "+3/+2", "above_valence_band_eV": 0.6, "below_conduction_band_eV": 2.42}, {"charges": "+2/+1", "above_valence_band_eV": 1.17, "below_conduction_band_eV": 1.85}, {"charges": "+1/0", "above_valence_band_eV": 2.99, "below_conduction_band_eV": 0.04, "kind": "shallow donor"}]}, "ground_state": {"method": "r²SCAN", "program": "our DFT code", "energy_above_hull_meV_per_atom": 46, "magnetic_order": "none"}, "notes_on_the_results": {"notes": ["As the Fermi level rises through the gap, the defect's charge goes from +3 to +2, then +1, then 0. (+3/+2) lies 0.60 eV above the valence-band top and 2.42 eV below the conduction-band bottom. (+2/+1) lies 1.17 eV above the valence-band top and 1.85 eV below the conduction-band bottom. (+1/0) is shallow: no supercell had that charge, and a hydrogen-like model with a calculated band mass of 0.36 free-electron masses binds it by roughly 0.038 eV. No negative state was found to be stable in the gap.", "Counting from the valence-band top, the study from r²SCAN's energies, in the same gap, has (+3/+2) at 0.52 eV; (+2/+1) at 1.15 eV; (+1/0) shallow, about 0.038 eV from the conduction-band bottom by a hydrogen-like model.", "At a charge of +3, its 4 nearest Hf (at first 2.14 Å away) move about 0.25 Å outwards. At a charge of +2, with one unpaired electron and 64% of the atoms' spin on four Hf, its 4 nearest Hf (at first 2.14 Å away) move about 0.15 Å outwards. At a charge of +1, its 4 nearest Hf (at first 2.14 Å away) move about 0.05 Å outwards.", "No run was made at a charge of 0, so a deeper state there isn't ruled out. No run was made at a negative charge, since the search stops where PBEsol shows no level of the defect's own for more electrons, so such a state isn't ruled out. No search was made for a distortion that traps its electron on the host's atoms, and one so light is taken to stay free.", "A shallow level's depth isn't the hybrid's own, since the model takes its mass and permittivity from the study in r²SCAN. HSE06 often makes so wide a gap too narrow, by a few tenths of an eV or, in the widest, by over 2 eV, so levels may lie further from one edge or both than is given, and one just inside the true gap may be missed.", "The remaining notes are on the crystal's structure and ground state.", "The crystal's relaxation began in space group C2/m with 5 atoms in the primitive cell, and ended within 0.03 Å of the higher symmetry of space group I4/mmm.", "The crystal lies 46 meV per atom above another structure of this formula, one from the Materials Project in space group P1."]}, "run_times": {"this_property": ["Our DFT code, r²SCAN single point, 2 runs (5 atoms): 4 s (128 k-points) and 6 s (512 k-points) on 4 vCPUs (AMD EPYC).", "Our DFT code, HSE06 single point with band energies (5 atoms, 128 k-points, bands at 5 k-points): 42 s on 16 vCPUs (AMD EPYC).", "Our DFT code, r²SCAN single point with band energies (5 atoms, 243 k-points, bands at 4 k-points): 5 s on 4 vCPUs (AMD EPYC).", "Our DFT code, r²SCAN DFPT Γ-point phonons, permittivity and Born charges with their ground state (5 atoms, 192 k-points, 768-point k-mesh for the field's response in a reduced basis, 2,160-point k-mesh for the sum of the electric susceptibility): 2.3 min on 16 vCPUs (AMD EPYC).", "pydefect, finite-size charge corrections, 11 runs: 1 to 3 s each on 4 vCPUs, summing to 21 s.", "Its runs, timed or not, include those on the perfect crystal, and the semilocal search for the defect's structures."]}}